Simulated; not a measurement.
{"material": "HfSe₂ on GaSe", "family": "stacked monolayers of unlike semiconductors", "design": {"first": "GaSe", "second": "HfSe2"}, "what": "The band offsets of one monolayer on another. The barrier for an electron is the second sheet's conduction edge less the first's, and for a hole the first's valence edge less the second's. Where a sheet's two faces are of different elements, the one named last faces the other sheet. A polar sheet's free structure may be given either way up. No sheet's stability was tested. Structures are Cartesian, in Å.", "method": "Each free sheet is relaxed in r²SCAN+rVV10 within its structure type, after a rough relaxation in PBEsol. Its band edges against the vacuum are HSE06's, with r²SCAN's shift by spin–orbit coupling. A slightly strained common cell, relaxed in r²SCAN+rVV10, adds the dipole that joining makes. It stands for a twisted or incommensurate stack, on which the spacing and binding depend. The sheets' mixing of states and screening of each other are left out, as are excitons, and an alloy is one ordered cell. All is in VASP, without spin polarisation.", "check_against_measurements": {"summary": "No barrier for electrons was scored against a measurement in this family. Five between dichalcogenides of Mo, W or Pt were missed by 0.07 eV on average (Baranowski 2017, Li 2021, Catanzaro 2023, Zhao 2024, Zhang 2025). The one that was found for another sheet, from MoS₂ into BN, is converted from two measurements for holes that disagree (Xing 2020, Huberich 2026), and the calculation is 1.3 eV under their mean. The barrier for holes failed its check, mostly through doubtful measurements that it missed by up to 2.8 eV, as from WSe₂ into SnS₂ (Zribi 2019). It was 0.4 to 0.5 eV too small into BN from three dichalcogenides (Ulstrup 2019, Sushko 2020, Magorrian 2022), and 0.4 too large from MoSe₂ into PbI₂ (Xiao 2020). From WS₂ into GaS it is 0.97 eV, against 0.58 for stoichiometric GaS and 0.92 for a sulphur-poor film (Lu 2021). The least change below is a guess from those misses. No binding energy was checked.", "properties": {"barrier for electrons": {"bar": "unchecked", "least_change_taken_as_resolved": "0.6 eV"}}, "failed": {"barrier for holes": "an error in a change of 1.12 eV, against a bar of 0.35 and 1.07 for predicting no change, mostly through three doubtful measurements among nine"}}, "caution": "Some of these results are doubtful; see the notes after them.", "first": {"name": "GaSe", "formula": "GaSe", "structure_type": "like GaSe, with pairs of bonded cations", "edges_against_the_facing_vacuum_eV": {"r2SCAN": {"valence": -6.069, "conduction": -3.491}, "HSE06": {"valence": -6.356, "conduction": -3.353}, "HSE06_with_spin_orbit_shift": {"valence": -6.333, "conduction": -3.35}}, "edges_in_this_cell's_zone": ["0.28 Å⁻¹ from Γ", "Γ"], "gap_eV": 2.983, "least_direct_gap_eV": 3.05, "vacuum_rise_from_far_to_facing_side_eV": 0.0, "before_relaxing": {"symbols": ["Se", "Ga", "Ga", "Se"], "cell": [[3.7268, 0.0, 0.0], [-1.8634, 3.227503, 0.0], [0.0, 0.0, 18.655148]], "positions": [[0.0, 2.151669, 7.0], [0.0, 0.0, 8.107574], [0.0, 0.0, 10.547574], [0.0, 2.151669, 11.655148]]}, "relaxed": {"symbols": ["Se", "Ga", "Ga", "Se"], "cell": [[3.751026, 0.0, 0.0], [-1.875513, 3.248484, 0.0], [0.0, 0.0, 18.760122]], "positions": [[-0.0, 2.165656, 7.0], [-0.0, 0.0, 8.164081], [-0.0, 0.0, 10.596041], [-0.0, 2.165656, 11.760122]]}}, "second": {"name": "HfSe2", "formula": "HfSe2", "structure_type": "octahedra, like CdI₂", "edges_against_the_facing_vacuum_eV": {"r2SCAN": {"valence": -5.887, "conduction": -4.928}, "HSE06": {"valence": -6.115, "conduction": -4.794}, "HSE06_with_spin_orbit_shift": {"valence": -5.924, "conduction": -4.792}}, "edges_in_this_cell's_zone": ["Γ", "M"], "gap_eV": 1.132, "least_direct_gap_eV": 2.052, "vacuum_rise_from_far_to_facing_side_eV": -0.0, "before_relaxing": {"symbols": ["Se", "Hf", "Se"], "cell": [[3.861, 0.0, 0.0], [-1.9305, 3.343724, 0.0], [0.0, 0.0, 17.046895]], "positions": [[-0.0, 2.229149, 7.0], [0.0, 0.0, 8.523448], [1.9305, 1.114575, 10.046895]]}, "relaxed": {"symbols": ["Se", "Hf", "Se"], "cell": [[3.752469, 0.0, 0.0], [-1.876235, 3.249734, 0.0], [0.0, 0.0, 17.114778]], "positions": [[-0.0, 2.166489, 7.0], [-0.0, 0.0, 8.557389], [1.876235, 1.083245, 10.114778]]}}, "alignment": "type I, with both carriers lowest in HfSe₂", "barriers_from_first_into_second_eV": {"electron": -1.372, "hole": -0.479}, "stack": {"principal_strains": [[0.0002, 0.0002], [-0.0002, -0.0002]], "spacing_A": 3.51, "rigid_binding_meV_per_A2": 12.94, "rise_of_second_sheet_by_the_dipole_eV": 0.071, "before_relaxing": {"symbols": ["Se", "Ga", "Ga", "Se", "Se", "Ga", "Ga", "Se", "Se", "Ga", "Ga", "Se", "Se", "Ga", "Ga", "Se", "Se", "Ga", "Ga", "Se", "Se", "Ga", "Ga", "Se", "Se", "Ga", "Ga", "Se", "Se", "Hf", "Se", "Se", "Hf", "Se", "Se", "Hf", "Se", "Se", "Hf", "Se", "Se", "Hf", "Se", "Se", "Hf", "Se", "Se", "Hf", "Se"], "cell": [[9.926192, 0.0, 0.0], [-4.963097, 8.596334, 0.0], [0.0, 0.0, 25.1509]], "positions": [[4.254082, 0.818698, 7.0], [6.381123, 1.228048, 8.164081], [6.381123, 1.228048, 10.596041], [4.254082, 0.818698, 11.760122], [3.545068, 4.502842, 7.0], [5.672109, 4.912191, 8.164081], [5.672109, 4.912191, 10.596041], [3.545068, 4.502842, 11.760122], [0.709013, 2.046746, 7.0], [2.836055, 2.456095, 8.164081], [2.836055, 2.456095, 10.596041], [0.709013, 2.046746, 11.760122], [2.836054, 8.186985, 7.0], [0.0, 0.0, 8.164081], [0.0, 0.0, 10.596041], [2.836054, 8.186985, 11.760122], [-1e-06, 5.730889, 7.0], [2.12704, 6.140239, 8.164081], [2.12704, 6.140239, 10.596041], [-1e-06, 5.730889, 11.760122], [7.090137, 3.274794, 7.0], [-0.709014, 3.684143, 8.164081], [-0.709014, 3.684143, 10.596041], [7.090137, 3.274794, 11.760122], [-3.545069, 6.958937, 7.0], [-1.418028, 7.368286, 8.164081], [-1.418028, 7.368286, 10.596041], [-3.545069, 6.958937, 11.760122], [2.43704, 5.49154, 18.1509], [1.728027, 7.538286, 16.593511], [0.309999, 5.900889, 15.036122], [5.273095, 3.035445, 18.1509], [4.564082, 5.082191, 16.593511], [3.146054, 3.444793, 15.036122], [8.10915, 0.579349, 18.1509], [7.400137, 2.626095, 16.593511], [5.982109, 0.988698, 15.036122], [-1.108028, 4.263493, 18.1509], [-1.817042, 6.310239, 16.593511], [6.691122, 4.672841, 15.036122], [1.728027, 1.807397, 18.1509], [1.019013, 3.854143, 16.593511], [-0.399014, 2.216746, 15.036122], [-0.399015, 7.947636, 18.1509], [3.855068, 1.398048, 16.593511], [-2.526056, 8.356984, 15.036122], [5.982108, 6.719588, 18.1509], [0.31, 0.17, 16.593511], [3.855067, 7.128937, 15.036122]]}, "relaxed": {"symbols": ["Se", "Ga", "Ga", "Se", "Se", "Ga", "Ga", "Se", "Se", "Ga", "Ga", "Se", "Se", "Ga", "Ga", "Se", "Se", "Ga", "Ga", "Se", "Se", "Ga", "Ga", "Se", "Se", "Ga", "Ga", "Se", "Se", "Hf", "Se", "Se", "Hf", "Se", "Se", "Hf", "Se", "Se", "Hf", "Se", "Se", "Hf", "Se", "Se", "Hf", "Se", "Se", "Hf", "Se"], "cell": [[9.926192, 0.0, 0.0], [-4.963097, 8.596334, 0.0], [0.0, 0.0, 25.38549]], "positions": [[4.25422, 0.81813, 7.0], [6.381138, 1.230559, 8.163904], [6.381202, 1.230137, 10.596673], [4.253539, 0.818733, 11.762631], [3.544574, 4.503093, 7.000227], [5.670114, 4.910939, 8.163701], [5.670522, 4.911661, 10.596943], [3.545958, 4.506, 11.758737], [0.709197, 2.046698, 7.000664], [2.838412, 2.454838, 8.163677], [2.838067, 2.45449, 10.596574], [0.713372, 2.046434, 11.758687], [2.83611, 8.187017, 7.000525], [-6.3e-05, 1e-06, 8.16431], [0.000131, -0.000482, 10.596746], [2.834007, 8.189544, 11.761405], [-5.5e-05, 5.730855, 7.001364], [2.125723, 6.141057, 8.164109], [2.12662, 6.14135, 10.596029], [-0.001931, 5.729692, 11.752883], [7.090516, 3.275206, 7.000027], [-0.707918, 3.684712, 8.164127], [-0.708375, 3.684218, 10.595905], [7.090807, 3.27222, 11.761213], [-3.545091, 6.958904, 7.000622], [-1.417965, 7.367086, 8.164159], [-1.418828, 7.367697, 10.596504], [-3.546275, 6.95719, 11.763337], [2.437925, 5.491349, 18.384681], [1.727913, 7.538367, 16.826662], [0.311667, 5.902177, 15.279035], [5.274046, 3.035433, 18.383772], [4.564101, 5.082675, 16.826623], [3.144567, 3.441719, 15.270876], [8.108998, 0.578538, 18.38505], [7.400472, 2.625965, 16.827275], [5.983313, 0.98909, 15.265887], [-1.108525, 4.263399, 18.385252], [-1.817079, 6.309949, 16.826288], [6.690504, 4.674928, 15.267858], [1.727461, 1.807248, 18.385084], [1.018981, 3.854219, 16.826316], [-0.402133, 2.21689, 15.270738], [-0.400123, 7.948313, 18.384336], [3.854885, 1.398073, 16.827308], [-2.525923, 8.357983, 15.266075], [5.982169, 6.719956, 18.38549], [0.310105, 0.169874, 16.825802], [3.857031, 7.126997, 15.267128]]}}, "notes_on_the_results": {"warnings": ["One barrier is too near zero for this method to settle the type of alignment."]}, "run_times": ["r²SCAN+rVV10 relaxation of a free sheet in VASP, on 9×9 k-points, 2 runs (3 to 4 atoms): 320 to 416 s each on 16 vCPUs (AMD EPYC).", "r²SCAN and HSE06 bands of a free sheet in VASP, on 12×12 k-points, 2 runs (3 to 4 atoms): 106 to 232 s each on 16 vCPUs (AMD EPYC, Intel Xeon).", "r²SCAN bands of a free sheet with spin–orbit coupling in VASP, on 24×24 k-points, 2 runs (3 to 4 atoms): 241 to 278 s each on 16 vCPUs (AMD EPYC).", "r²SCAN+rVV10 search for the stack's spacing in VASP, on 3×3 k-points (49 atoms): 2,274 s on 16 vCPUs (AMD EPYC).", "r²SCAN+rVV10 relaxation of the stack in VASP, on 3×3 k-points (49 atoms): 1,905 s on 16 vCPUs (AMD EPYC).", "r²SCAN+rVV10 energy and dipole of the stack in VASP, on 3×3 k-points (49 atoms): 1,876 s on 16 vCPUs (AMD EPYC).", "r²SCAN+rVV10 energy and dipole of the stack's lower sheet in VASP, on 3×3 k-points (28 atoms): 840 s on 16 vCPUs (AMD EPYC).", "r²SCAN+rVV10 energy and dipole of the stack's upper sheet in VASP, on 3×3 k-points (21 atoms): 806 s on 16 vCPUs (AMD EPYC)."]}